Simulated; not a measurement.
{"formula": "Pb6(BAs4O16)(AsO4)", "space_group": "P-4", "property": "Bader charges", "method": {"name": "r²SCAN, with Bader's analysis of the density", "program": "our DFT code", "known_error": "In our tests on over 100 crystals, our DFT code's and VASP's mean charges of an element differed by 0.01 e in the median, and by about 0.3 e at most, in perchlorates, where our DFT code's match a calculation with all the electrons."}, "notes": ["Sites are numbered by element in the order of the structure's list, and are given only where an element's atoms differ by 0.05 e or more.", "A Bader charge is not an oxidation state: in a salt it's usually smaller, and in an alloy it also counts how the atoms share the space.", "Our own script averages the atoms' charges, and gives any maximum of the density on a bond between two like atoms of a non-metal or metalloid to those atoms.", "The values leave out spin–orbit coupling.", "The remaining notes are on the crystal's structure and ground state.", "The gap in r²SCAN is typically 20 to 30% too narrow, by our tests.", "With spin–orbit coupling a gap in r²SCAN is usually too narrow, so it needn't be nearer the real one than the gap without."], "caution": "The crystal's structure or ground state is in some doubt; see the notes after the results.", "values": {"mean_charges_e": {"Pb": 1.52, "B": 2.45, "As": 2.8, "O": -1.28}, "charges_of_unlike_sites_e": {"O1": -1.25, "O2": -1.23, "O3": -1.41, "O4": -1.26, "O5": -1.25}, "mean_basin_volumes_Å3": {"Pb": 22.8, "B": 1.1, "As": 7.8, "O": 15.8}}, "structure": {"cell": {"a": 7.226, "c": 9.739}, "sites": [["Pb", "2g", 0, 0.5, 0.5313], ["Pb", "4h", 0.3353, 0.277, 0.8242], ["B", "1a", 0, 0, 0], ["As", "1d", 0.5, 0.5, 0.5], ["As", "4h", 0.226, 0.1975, 0.1979], ["O", "4h", 0.1397, 0.3572, 0.303], ["O", "4h", -0.005, 0.7186, 0.7276], ["O", "4h", 0.0457, 0.1647, 0.0811], ["O", "4h", 0.4187, 0.6735, 0.3999], ["O", "4h", 0.3998, 0.2931, 0.1051]], "relaxed_in": "r²SCAN", "starting_structure": "a calculated one from the Materials Project"}, "ground_state": {"method": "r²SCAN", "program": "our DFT code", "energy_above_hull_meV_per_atom": 0, "magnetic_order": "none"}, "notes_on_the_results": {"notes": ["The basins leave out 3% of the cell, where the density is under 0.001 electrons per bohr³.", "The remaining notes are on the crystal's structure and ground state.", "The crystal's relaxation moved far from the starting structure.", "The ground state's band edges weren't searched for again with spin–orbit coupling, so its gap with that may be too wide."]}, "run_times": {"this_property": ["Our DFT code, r²SCAN single point with Bader charges (32 atoms, 72 k-points): 31 s on 16 vCPUs (AMD EPYC)."]}}